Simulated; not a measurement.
{"formula": "Ca2SeS", "space_group": "R-3m", "property": "infrared spectrum", "method": {"name": "r²SCAN, from the harmonic vibrations at Γ and the Born charges", "program": "dft", "known_error": "In our tests of r²SCAN on 200 measured infrared and Raman lines of 41 crystals, half of the frequencies were within 1.6% and nine in ten within 7%, soft ones worst, but no intensity was compared with a measurement."}, "notes": ["By symmetry, the optical modes are A1g + Eg, seen in Raman spectra alone; and 2A2u + 2Eu, seen in infrared spectra alone.", "Only a few kinds of bond are examined in naming a mode's motion, so it may also stretch others.", "The lines are at their harmonic, transverse frequencies. Stability away from Γ wasn't calculated. Intensities are areas, averaged over directions and for a mole of the formula as it's written. A relative one has the largest as 100, and is null where symmetry forbids the line. Brackets give the direction of the field that is absorbed. Only the main shares of the kinetic energy are given.", "The remaining notes are on the crystal's structure and ground state.", "The gap in r²SCAN is typically 20 to 30% too narrow, by our tests."], "values": {"infrared_active_lines": 4, "strongest_line_cm-1": 211, "its_intensity_km_per_mol": 932, "total_intensity_km_per_mol": 1509, "highest_polar_longitudinal_frequency_cm-1": 318, "lines": [{"frequency_cm-1": 150, "symmetry": "Eu (⊥ c)", "relative_intensity": 8, "raman_active": false, "kinetic_energy": "Se 56%, S 27%, Ca 17%", "motion": "stretches Ca–Se"}, {"frequency_cm-1": 158, "symmetry": "Eg", "relative_intensity": null, "raman_active": true, "kinetic_energy": "Ca 100%"}, {"frequency_cm-1": 182, "symmetry": "A2u (∥ c)", "relative_intensity": 25, "raman_active": false, "kinetic_energy": "Se 54%, Ca 45%", "motion": "stretches Ca–Se"}, {"frequency_cm-1": 211, "symmetry": "Eu (⊥ c)", "relative_intensity": 100, "raman_active": false, "kinetic_energy": "S 57%, Ca 41%", "motion": "stretches Ca–S"}, {"frequency_cm-1": 235, "symmetry": "A2u (∥ c)", "relative_intensity": 29, "raman_active": false, "kinetic_energy": "S 82%", "motion": "stretches Ca–S"}, {"frequency_cm-1": 267, "symmetry": "A1g", "relative_intensity": null, "raman_active": true, "kinetic_energy": "Ca 100%"}]}, "structure": {"cell": {"a": 4.11, "c": 20.158}, "sites": [["Ca", "6c", 0, 0, 0.2471], ["Se", "3a", 0, 0, 0], ["S", "3b", 0, 0, 0.5]], "relaxed_in": "r²SCAN", "starting_structure": "a calculated one from the Alexandria database"}, "ground_state": {"method": "r²SCAN", "program": "dft", "energy_above_hull_meV_per_atom": 7, "magnetic_order": "none"}, "notes_on_the_results": {"notes": ["The Born charges, as means over directions and each element's atoms, are 2.33 for Ca, −2.26 for Se and −2.40 for S."]}, "run_times": {"this_property": ["r²SCAN DFPT Γ-point phonons, permittivity and Born charges with their ground state (4 atoms, 108 k-points, further k-points of its own for the field's response): 29 s on 4 vCPUs (AMD EPYC)."]}}